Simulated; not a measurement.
{"formula": "TiO2", "space_group": "Pnma", "property": "elastic stiffness", "method": {"name": "r²SCAN, from the stresses under strains of about 1% with the atoms relaxed, at 0 K", "program": "dft", "known_error": "In our tests of r²SCAN on semiconductors and insulators without moments, the bulk modulus was typically 6% from the measured one (167 crystals), and the shear modulus 4%, mostly too high (57)."}, "notes": ["The constants are the independent ones, in Voigt's notation, with x along a and y in the plane of a and b.", "The first three moduli are a polycrystal's, as Hill's means of Reuss's and Voigt's bounds, and they give the sound speeds and the Debye temperature. The hydrostatic bulk modulus is a single crystal's, in the limit of zero pressure. The minimum conductivity is Cahill's estimate of what vibrations alone would carry in the same solid fully disordered, at high temperature, and isn't the crystal's.", "An elastically stable crystal can still have unstable vibrations.", "The remaining notes are on the crystal's structure and ground state.", "A crystal with this formula and space group has been made, but this one began from another, predicted structure, and needn't have the same arrangement of atoms.", "In a wide-gap oxide of Ti, V, Nb, Ta, Mo or W, the gap in r²SCAN is typically 0 to 15% below the measured edge of absorption, by our tests."], "caution": "Some of these results are doubtful; see the notes after them.", "values": {"bulk_modulus_GPa": 23.5, "shear_modulus_GPa": 23.0, "young_modulus_GPa": 52.1, "poisson_ratio": 0.13, "elastically_stable": true, "elastic_constants_GPa": {"C11": 18.1, "C12": -14.6, "C13": 4.1, "C22": 133, "C23": 63.4, "C33": 60.2, "C44": 53.6, "C55": 25.7, "C66": 24.0}, "density_g_per_cm3": 2.7, "hydrostatic_bulk_modulus_GPa": 11.9, "bulk_modulus_bounds_GPa": [11.9, 35.2], "shear_modulus_bounds_GPa": [14.9, 31.2], "universal_anisotropy_index": 7.5, "bulk_over_shear_modulus": 1.02, "young_moduli_along_x_y_z_GPa": [12.4, 45.8, 22.5], "linear_compressibilities_along_x_y_z_per_TPa": [74.0, 20.4, -9.93], "longitudinal_sound_speed_km_per_s": 4.48, "transverse_sound_speed_km_per_s": 2.92, "mean_sound_speed_km_per_s": 3.2, "debye_temperature_K": 375, "minimum_lattice_thermal_conductivity_W_per_m_K": 0.89}, "measured": ["Measured on TiO2 (phase not stated): Debye temperature 760 K (limit as T approaches 0 K).", "Measured on TiO2 (rutile, P42/mnm): Debye temperature 778 K (295 K, calorimetric, specific heat).", "Measured on TiO2 (rutile, P42/mnm): Debye temperature 780 K (low-temperature limit).", "Measured on TiO2 (rutile, P42/mnm): Poisson's ratio 0.281 (single crystal, 298 K, Hill average from single-crystal constants, Brillouin scattering).", "Measured on TiO2 (P42/mnm): Poisson's ratio 0.276 (Hill average of measured elastic constants).", "Measured on TiO2 (rutile, P42/mnm): Poisson's ratio 0.277 (single crystal, 298 K, Hill average from single-crystal constants, ultrasonic pulse).", "Measured on TiO2 (phase not stated): Young's modulus 287 GPa (single crystal).", "Measured on TiO2 (phase not stated): Young's modulus 290 GPa (ceramic).", "Measured on TiO2 (phase not stated): Young's modulus 280 GPa (typical, dense ceramic).", "Measured on TiO2 (phase not stated): bulk modulus 208 GPa.", "Measured on TiO2 (rutile, P42/mnm): bulk modulus 216 GPa (298 K).", "Measured on TiO2 (rutile, P42/mnm): bulk modulus 203 GPa (isothermal, pressure derivative assumed 4, static compression).", "Measured on TiO2 (tetragonal): density 4.26 g/cm³ (colourless tetragonal form).", "Measured on TiO2 (tetragonal): density 4.23 g/cm³ (298 K).", "Measured on TiO2 (rutile, P42/mnm): density 4.26 g/cm³ (white pigment).", "Measured on TiO2 (rutile, P42/mnm): longitudinal speed of sound 9.2 km/s (polycrystal).", "Measured on TiO2 (rutile, P42/mnm): longitudinal speed of sound 9.21 km/s.", "Measured on TiO2 (rutile, P42/mnm): longitudinal speed of sound 9.253 km/s (single crystal, 298 K, Hill average from single-crystal constants, ultrasonic pulse).", "Measured on TiO2 (rutile, P42/mnm): shear modulus 112.4 GPa (298 K, isotropic average).", "Measured on TiO2 (tetragonal): shear modulus 113 GPa (293 K, polycrystal average from single-crystal data).", "Measured on TiO2 (phase not stated): shear modulus 115 GPa.", "Measured on TiO2 (rutile, P42/mnm): transverse speed of sound 5.14 km/s (polycrystal, Hill average from single-crystal data).", "Measured on TiO2 (rutile, P42/mnm): transverse speed of sound 5400 m/s (average value).", "Measured on TiO2 (rutile, P42/mnm): transverse speed of sound 5.04 km/s (isotropic polycrystalline average)."], "structure": {"cell": {"a": 5.843, "b": 3.721, "c": 9.038}, "sites": [["Ti", "4c", -0.0081, 0.25, 0.1356], ["O", "4c", 0.2224, 0.25, 0.2753], ["O", "4c", 0.4646, 0.25, 0.5831]], "relaxed_in": "r²SCAN", "starting_structure": "a calculated one from the Materials Project"}, "ground_state": {"method": "r²SCAN", "program": "dft", "energy_above_hull_meV_per_atom": 67, "magnetic_order": "none"}, "notes_on_the_results": {"notes": ["The crystal is so anisotropic that its polycrystal's moduli are only a rough guide.", "The remaining notes are on the crystal's structure and ground state.", "The crystal lies 67 meV per atom above another structure of this formula, a measured one (COD 7206075) in space group I4_1/amd."]}, "run_times": {"this_property": ["r²SCAN relaxation in a fixed cell for the elastic constants, 7 runs (12 atoms, 108 k-points): from 6 s (1 step) to 15 s (6 steps) on 16 vCPUs (AMD EPYC), summing to 82 s."]}}